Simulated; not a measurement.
{"material": "amorphous SiO₂/largely crystalline HfO₂ with an oxide layer of 50% B and 50% Mg", "family": "dipole layers between amorphous silica and largely crystalline hafnia", "design": {"dopant": "Mg", "codopant": "B", "share": 50}, "added_cations_1e14_per_cm2": {"B": 3.63, "Mg": 3.63}, "method": "Learned potentials made this structure. NEP89 quenched the two films, and PET-MAD relaxed them, and then, with every mass set to 25 u, melted the middle of the stack at 5000 K, held it at 3200 K for 4.5 ps, cooled it to 1400 K in 9 ps and then to 100 K, and relaxed it. r²SCAN at 500 eV (PAW, Γ point, dipole correction) then relaxed it for up to 12 steps, towards 0.12 eV/Å. Atoms tagged 0 stayed where the potentials put them, and those tagged 2 moved as one body. The undoped stacks' and crystalline oxides' values were calculated beforehand in the DFT code, with the same PAW files. A threshold shift is the vacuum step of a blank, which is the same stack with a layer of HfO₂, less this stack's.", "check_against_measurements": "This method missed its check: for six elements, differences between mean shifts were 0.32 V off, where 0.25 was allowed and predicting no change gives 0.44. That supports a large change's direction, and not its size. The other quantities are unchecked.", "limits": "There is no silicon channel, gate metal or fixed charge, and the layer was put at the interface by hand. The potentials have no explicit long-range electrostatics. PET-MAD's energies favour large dipoles more than r²SCAN's do, so it probably exaggerates differences between layers. The slab's free faces can set its gap. The melt's height is fixed by an assumed volume for each oxide, which the added thickness mostly repeats.", "note": "This is one small glass. Its step scatters from glass to glass by 0.6 to 1.2 V, depending on the layer, so only the mean of many is a prediction. A state's shares are as the DFT code divides it among the atoms, and another division would give other shares.", "zero_of_the_shifts": "The blank only adds HfO₂ to HfO₂, which should shift nothing, yet its vacuum step lies 0.26 ± 0.05 V from that of the stack with no layer, for an unknown cause. So the zero of these shifts is unsure by about that much, and those from the blank were mostly more negative than the measured ones. This layer's mean shift is negative from the blank and positive from the stack with no layer, so the calculation doesn't show which way it moves a threshold.", "threshold_shift_of_all_cells_V": {"mean": -0.23, "standard_error": 0.079, "cells": 127, "mean_from_the_stack_with_no_layer": 0.039}, "r2SCAN": {"vacuum_step_hafnia_less_silica_eV": -1.971, "slab_gap_eV": 4.117, "highest_filled_state_shares": {"Si": 0.04, "O": 0.95, "Hf": 0.0, "Mg": 0.0, "B": 0.0}, "lowest_empty_state_shares": {"Si": 0.0, "O": 0.4, "Hf": 0.6, "Mg": 0.0, "B": 0.0}, "threshold_shift_V": -0.004, "largest_force_left_eV_per_angstrom": 0.047, "dopants": {"B": {"effective_coordination_number": 2.98, "oxygen_bond_angstrom": 1.376, "share_of_its_oxygens_on_Si": 0.2, "share_of_its_oxygens_on_Hf": 0.6}, "Mg": {"effective_coordination_number": 4.43, "oxygen_bond_angstrom": 2.049, "share_of_its_oxygens_on_Si": 0.47, "share_of_its_oxygens_on_Hf": 0.65}}, "Si_O_Si_bridges": 43, "oxygens_on_one_Si": 10, "O_O_bonds": 0}, "structure_from_the_learned_potentials": {"cell_angstrom": [10.5, 10.5, 28.0], "elements": "Si Si O O O Si O Si Si O O Si O O Si O O O O O O Si O O Si Si Si Si O O O Si O O O O Si O Si O O O O O Si O O O Si O O Si O Si O O Si O O O Si O Si O O O O O Si O Si O O O O Hf O Hf O Hf O O Hf O Hf Hf O O Hf O O O Hf O Hf O Hf O O O Hf O Hf O Hf Hf O Hf O O O O O O O O O O O O Hf O O O O Hf Hf O O Hf O O O Hf Hf Hf O Hf O O Hf O O O O Mg B O B O O O Mg Mg O O Mg B O O O B", "tags": "011011000100011110110110101111011001110111111100100100111010000011000100212111112222122221121212211111221112212111212121221212121222212221112211111111111111111111", "positions_angstrom": [[5.265, 9.789, 6.058], [7.487, 5.828, 9.08], [1.279, 5.792, 13.579], [4.364, 3.748, 6.463], [8.585, 5.401, 10.199], [1.805, 5.473, 12.129], [2.082, 4.79, 7.114], [4.171, 7.804, 8.072], [0.012, 1.104, 6.785], [3.133, 9.587, 11.785], [4.382, 6.175, 7.791], [0.307, 8.926, 5.794], [2.952, 1.602, 7.268], [8.095, 0.9, 10.864], [6.36, 7.56, 11.244], [8.342, 2.711, 12.862], [10.307, 1.228, 14.068], [5.263, 8.869, 7.436], [9.574, 3.058, 10.644], [7.254, 8.92, 11.231], [6.665, 4.502, 8.584], [3.407, 8.025, 11.16], [1.788, 2.932, 9.002], [0.81, 10.486, 5.897], [8.128, 10.126, 11.835], [8.231, 9.89, 6.031], [10.043, 8.139, 11.146], [8.094, 6.825, 13.31], [2.521, 3.915, 12.233], [1.737, 1.111, 12.291], [0.596, 0.721, 8.283], [9.154, 2.382, 14.21], [4.142, 5.367, 14.783], [3.448, 6.298, 5.422], [4.139, 8.991, 5.132], [6.922, 6.456, 12.27], [3.013, 0.692, 11.409], [6.846, 3.044, 10.675], [2.056, 1.378, 8.601], [1.128, 8.2, 11.266], [9.432, 8.088, 9.636], [7.713, 0.049, 13.309], [6.448, 6.9, 9.748], [7.529, 8.001, 14.298], [9.96, 4.55, 10.146], [4.145, 1.813, 11.785], [1.498, 8.148, 5.003], [10.365, 4.466, 8.59], [8.213, 2.449, 11.27], [6.758, 9.815, 5.372], [2.825, 8.132, 7.213], [5.823, 3.461, 9.503], [8.307, 6.558, 7.883], [2.994, 7.885, 5.606], [3.708, 8.119, 9.57], [2.826, 0.646, 9.792], [4.076, 3.461, 11.827], [8.932, 0.849, 6.422], [9.7, 9.653, 11.781], [9.318, 9.075, 5.104], [3.603, 5.219, 6.683], [0.397, 2.699, 6.675], [4.455, 2.186, 7.07], [5.073, 0.924, 6.233], [4.542, 4.008, 10.367], [2.938, 6.503, 11.588], [5.297, 2.321, 8.469], [10.45, 8.149, 7.212], [1.056, 3.74, 7.784], [4.921, 7.953, 11.762], [9.045, 8.014, 8.042], [8.076, 9.159, 7.464], [2.113, 5.647, 22.938], [3.489, 10.251, 17.113], [9.108, 5.647, 22.934], [0.474, 0.024, 15.6], [5.542, 10.23, 19.321], [3.888, 5.638, 18.856], [7.37, 9.225, 17.318], [7.386, 0.191, 18.723], [9.102, 2.837, 22.994], [2.107, 0.396, 22.944], [0.36, 1.688, 22.572], [0.364, 0.435, 20.988], [0.444, 5.703, 18.896], [9.115, 9.526, 21.474], [9.113, 0.398, 22.945], [0.359, 3.161, 21.185], [3.861, 6.936, 22.57], [0.511, 1.49, 17.1], [4.386, 7.44, 18.238], [5.61, 8.086, 22.997], [9.129, 8.112, 17.339], [5.606, 0.396, 22.93], [2.778, 8.357, 17.569], [7.368, 0.429, 20.987], [2.111, 4.274, 21.466], [9.05, 4.244, 19.268], [2.161, 4.386, 19.304], [2.207, 9.713, 19.332], [4.357, 1.503, 15.866], [8.981, 1.812, 18.923], [9.106, 4.272, 21.468], [7.346, 5.683, 20.988], [9.351, 5.206, 15.91], [3.707, 0.662, 18.921], [0.654, 9.293, 17.374], [5.604, 4.276, 21.47], [2.113, 2.838, 22.994], [9.488, 7.038, 18.982], [2.111, 8.089, 22.996], [9.209, 9.763, 15.764], [8.455, 5.57, 14.218], [8.336, 3.358, 17.202], [7.365, 8.407, 21.185], [1.925, 1.77, 19.093], [5.606, 5.644, 22.948], [9.162, 9.735, 19.222], [3.848, 0.427, 20.982], [2.458, 2.109, 15.408], [5.611, 9.518, 21.467], [5.603, 2.837, 22.994], [10.316, 6.955, 16.058], [3.862, 8.403, 21.177], [5.441, 0.06, 15.123], [3.856, 1.687, 22.564], [1.953, 3.03, 17.456], [3.858, 3.151, 21.169], [5.632, 4.801, 19.266], [7.36, 6.936, 22.572], [0.364, 8.407, 21.175], [0.365, 5.684, 20.983], [7.353, 3.157, 21.175], [0.421, 0.358, 18.82], [0.363, 6.94, 22.566], [2.112, 9.524, 21.468], [3.865, 5.68, 20.986], [7.251, 9.777, 15.059], [3.98, 2.273, 17.721], [1.929, 6.937, 18.72], [7.356, 1.69, 22.566], [9.116, 8.086, 22.997], [3.288, 4.882, 16.971], [0.442, 4.459, 17.266], [4.981, 4.048, 13.02], [1.269, 7.288, 14.725], [7.683, 2.272, 16.59], [8.012, 1.907, 15.323], [8.83, 3.1, 18.522], [5.137, 3.199, 15.206], [9.366, 7.232, 12.338], [6.797, 1.522, 17.286], [7.462, 5.674, 18.926], [1.442, 2.549, 13.662], [0.619, 5.227, 11.026], [10.087, 3.572, 14.757], [1.103, 9.762, 12.56], [3.437, 5.743, 15.893], [8.053, 6.244, 17.087], [1.349, 9.221, 14.428], [2.857, 7.017, 15.941], [4.769, 4.198, 14.372]]}, "structure_after_r2SCAN": {"cell_angstrom": [10.5, 10.5, 28.0], "elements": "Si Si O O O Si O Si Si O O Si O O Si O O O O O O Si O O Si Si Si Si O O O Si O O O O Si O Si O O O O O Si O O O Si O O Si O Si O O Si O O O Si O Si O O O O O Si O Si O O O O Hf O Hf O Hf O O Hf O Hf Hf O O Hf O O O Hf O Hf O Hf O O O Hf O Hf O Hf Hf O Hf O O O O O O O O O O O O Hf O O O O Hf Hf O O Hf O O O Hf Hf Hf O Hf O O Hf O O O O Mg B O B O O O Mg Mg O O Mg B O O O B", "tags": "011011000100011110110110101111011001110111111100100100111010000011000100212111112222122221121212211111221112212111212121221212121222212221112211111111111111111111", "positions_angstrom": [[5.265, 9.789, 6.058], [7.51, 5.807, 9.083], [1.326, 5.519, 13.611], [4.364, 3.748, 6.463], [8.6, 5.343, 10.201], [1.842, 5.291, 12.129], [2.082, 4.79, 7.114], [4.171, 7.804, 8.072], [0.012, 1.104, 6.785], [3.197, 9.542, 11.767], [4.382, 6.175, 7.791], [0.307, 8.926, 5.794], [2.952, 1.602, 7.268], [8.085, 0.749, 10.81], [6.338, 7.455, 11.278], [8.44, 2.483, 12.79], [10.431, 0.916, 13.989], [5.263, 8.869, 7.436], [9.564, 2.94, 10.54], [7.235, 8.812, 11.274], [6.665, 4.502, 8.584], [3.345, 7.948, 11.153], [1.79, 2.93, 9.006], [0.81, 10.486, 5.897], [8.168, 9.996, 11.806], [8.231, 9.89, 6.031], [10.145, 8.073, 11.087], [8.243, 6.667, 13.236], [2.643, 3.796, 12.22], [1.82, 1.092, 12.239], [0.596, 0.721, 8.283], [9.278, 2.072, 14.094], [4.338, 5.163, 14.701], [3.448, 6.298, 5.422], [4.139, 8.991, 5.132], [6.979, 6.368, 12.284], [3.082, 0.627, 11.357], [6.876, 2.943, 10.637], [2.056, 1.378, 8.601], [1.238, 8.2, 11.166], [9.467, 8.05, 9.62], [7.855, -0.115, 13.313], [6.458, 6.844, 9.77], [7.756, 7.803, 14.307], [9.954, 4.459, 10.139], [4.254, 1.71, 11.698], [1.498, 8.148, 5.003], [10.365, 4.466, 8.59], [8.235, 2.301, 11.192], [6.758, 9.815, 5.372], [2.825, 8.132, 7.213], [5.861, 3.438, 9.49], [8.307, 6.558, 7.883], [2.994, 7.885, 5.606], [3.698, 8.073, 9.572], [2.839, 0.604, 9.754], [4.181, 3.349, 11.79], [8.932, 0.849, 6.422], [9.754, 9.561, 11.726], [9.318, 9.075, 5.104], [3.603, 5.219, 6.683], [0.397, 2.699, 6.675], [4.455, 2.186, 7.07], [5.073, 0.924, 6.233], [4.596, 3.993, 10.364], [2.875, 6.417, 11.61], [5.297, 2.321, 8.469], [10.45, 8.149, 7.212], [1.056, 3.74, 7.784], [4.875, 7.785, 11.771], [9.045, 8.014, 8.042], [8.076, 9.159, 7.464], [2.355, 5.299, 22.817], [3.703, 9.994, 17.023], [9.351, 5.299, 22.813], [0.633, -0.255, 15.53], [5.769, 9.926, 19.212], [4.131, 5.333, 18.739], [7.523, 8.89, 17.255], [7.609, -0.126, 18.622], [9.344, 2.49, 22.873], [2.35, 0.048, 22.823], [0.602, 1.34, 22.451], [0.606, 0.087, 20.867], [0.685, 5.421, 18.782], [9.357, 9.178, 21.353], [9.356, 0.05, 22.824], [0.601, 2.813, 21.064], [4.103, 6.589, 22.449], [0.747, 1.209, 16.996], [4.638, 7.126, 18.114], [5.852, 7.739, 22.876], [9.306, 7.806, 17.239], [5.848, 0.048, 22.809], [3.027, 8.081, 17.499], [7.61, 0.082, 20.866], [2.354, 3.926, 21.345], [9.303, 3.919, 19.156], [2.388, 4.071, 19.185], [2.454, 9.4, 19.224], [4.575, 1.324, 15.779], [9.216, 1.497, 18.794], [9.348, 3.924, 21.347], [7.589, 5.335, 20.867], [9.595, 4.971, 15.729], [3.941, 0.386, 18.813], [0.902, 9.002, 17.256], [5.846, 3.929, 21.349], [2.355, 2.491, 22.874], [9.723, 6.732, 18.87], [2.353, 7.741, 22.875], [9.362, 9.553, 15.791], [8.651, 5.367, 14.069], [8.531, 3.065, 17.11], [7.607, 8.059, 21.064], [2.146, 1.456, 18.998], [5.848, 5.297, 22.827], [9.392, 9.412, 19.1], [4.091, 0.08, 20.862], [2.684, 1.975, 15.338], [5.854, 9.17, 21.346], [5.845, 2.489, 22.874], [10.512, 6.732, 15.935], [4.104, 8.055, 21.056], [5.593, -0.167, 15.052], [4.098, 1.34, 22.443], [2.164, 2.759, 17.371], [4.1, 2.803, 21.048], [5.864, 4.463, 19.144], [7.602, 6.588, 22.451], [0.606, 8.059, 21.054], [0.607, 5.336, 20.862], [7.595, 2.809, 21.054], [0.657, 0.043, 18.704], [0.606, 6.593, 22.445], [2.354, 9.177, 21.347], [4.107, 5.332, 20.865], [7.406, 9.571, 15.049], [4.204, 2.026, 17.649], [2.184, 6.642, 18.643], [7.598, 1.342, 22.445], [9.358, 7.739, 22.876], [3.487, 4.636, 16.868], [0.661, 4.197, 17.132], [5.156, 3.832, 12.965], [1.471, 7.102, 14.632], [7.866, 1.992, 16.51], [8.163, 1.634, 15.238], [9.061, 2.786, 18.402], [5.396, 3.017, 15.157], [9.49, 7.124, 12.255], [6.991, 1.224, 17.206], [7.695, 5.304, 18.789], [1.549, 2.47, 13.668], [0.63, 5.048, 11.063], [10.24, 3.269, 14.611], [1.128, 9.771, 12.508], [3.623, 5.516, 15.804], [8.289, 5.923, 16.96], [1.489, 9.012, 14.288], [3.023, 6.778, 15.858], [4.983, 3.996, 14.316]]}, "run_times": ["melt and quench of 2 cells with the learned potential PET-MAD, 64 runs (162 atoms): 2,674 to 4,575 s each on 4 vCPUs (AMD EPYC, Intel Xeon).", "r²SCAN relaxation, 128 runs (162 atoms): 99 to 1,332 s each on 16 vCPUs (AMD EPYC, Intel Xeon).", "HSE06 single point, 4 runs (162 atoms): 365 to 832 s each on 16 vCPUs (AMD EPYC, Intel Xeon)."]}